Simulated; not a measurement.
{"formula": "Ca3Ni2Al7", "space_group": "R-3m", "property": "electric field gradients and quadrupole couplings", "method": {"name": "r²SCAN", "program": "our DFT code", "known_error": "In our tests on 74 crystals, 83 quadrupole couplings of various elements lay typically 10% from the measured ones, and within 25% four times in five, though small ones can be far off."}, "notes": ["The gradients are for atoms at rest. Vzz is the tensor's principal value of largest size. A coupling is the size of eQVzz/h, for the isotope's tabulated quadrupole moment Q (Stone, IAEA, INDC(NDS)-0833, 2021). A site's number counts its element's sites in the structure's order.", "The gradient at Ni is less sure than the known error says. In our repeats of gradients over 0.3 × 10²¹ V/m² that passed our other checks, our DFT code's and VASP's sizes differed by over a quarter at 17 of 48 sites of Ni and 12 of 44 of Ir, against 4% of all others."], "caution": "Some of these results are doubtful; see the notes after them.", "structure": {"cell": {"a": 5.53, "c": 25.339}, "sites": [["Ca", "3a", 0, 0, 0], ["Ca", "6c", 0, 0, 0.1452], ["Ni", "6c", 0, 0, 0.3349], ["Al", "3b", 0, 0, 0.5], ["Al", "18h", 0.1654, 0.8346, 0.2598]], "relaxed_in": "r²SCAN", "starting_structure": "a calculated one from the Alexandria database"}, "values": {"sites": {"Ca1": {"Vzz_1e21_V_per_m2": 2.83, "asymmetry": 0.0, "isotope": "43Ca", "quadrupole_coupling_size_MHz": 2.79, "highest_NQR_line_MHz": 0.598}, "Ca2": {"Vzz_1e21_V_per_m2": -0.45, "asymmetry": 0.0, "isotope": "43Ca", "quadrupole_coupling_size_MHz": 0.444, "highest_NQR_line_MHz": 0.095}, "Ni": {"Vzz_1e21_V_per_m2": 0.73, "asymmetry": 0.0, "isotope": "61Ni", "quadrupole_coupling_size_MHz": 2.87, "highest_NQR_line_MHz": 1.43}, "Al1": {"Vzz_1e21_V_per_m2": 0.73, "asymmetry": 0.0, "Vzz_axis": "along c", "isotope": "27Al", "quadrupole_coupling_size_MHz": 2.57, "highest_NQR_line_MHz": 0.771}, "Al2": {"Vzz_1e21_V_per_m2": -1.3, "asymmetry": 0.79, "Vzz_axis": "at 30° to its shortest bond (to Ni)", "isotope": "27Al", "quadrupole_coupling_size_MHz": 4.61, "highest_NQR_line_MHz": 1.26}}}, "ground_state": {"method": "r²SCAN", "program": "our DFT code", "energy_above_hull_meV_per_atom": 38, "magnetic_order": "none"}, "notes_on_the_results": {"notes": ["By Löwdin's projections, Al1's p orbital along the axis of Vzz holds 0.66 electrons, and the two across it 0.82 each on average; Al2's p orbital along the axis of Vzz holds 0.88 electrons, and the two across it 0.76 each on average. These counts move charge from anions to cations, so they compare only between sites with like neighbours, and to about 0.03 electron. In our tests an imbalance of under 0.2 electron followed the gradient poorly.", "At Ca1, Ca2 and Ni, a coarser mesh of k-points may change the gradient by up to a quarter, or by 0.04 × 10²¹ V/m² where it is small."]}, "run_times": {"this_property": ["Our DFT code, r²SCAN single point with electric field gradients (12 atoms, 864 k-points): 8 s on 16 vCPUs (AMD EPYC).", "Our DFT code, r²SCAN single point with electric field gradients (12 atoms, 500 k-points): 17 s on 4 vCPUs (AMD EPYC).", "Our DFT code, r²SCAN single point (12 atoms, 500 k-points): 20 s on 4 vCPUs (AMD EPYC).", "Together these used 4.6 vCPU-minutes."]}}